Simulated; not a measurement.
{"formula": "CsAuThTe3", "space_group": "Cmcm", "property": "orbital make-up of the electronic states", "method": {"name": "r²SCAN+rVV10, with Löwdin's projections of the states", "program": "our DFT code", "known_error": "In our tests on 61 crystals, our DFT code and VASP agreed within 0.05 eV on a centre and 1 point on a share nine times in ten, but another choice of orbitals often changes a share by 10 to 60% of itself, and typically moves a centre by 0.1 eV, or by 0.3 for an early metal's d and 0.7 for a metal's p."}, "notes": ["Our DFT code projects the states on free atoms' orbitals, made orthogonal by Löwdin's method, and our own script averages over energy, so counts and shares are approximate.", "A shell's centre is the mean energy of the middle 80% of its filled states, over all its element's atoms, and its marks are the means around their 10% and 90% points. Its count includes its share of the bonds, so a formally empty shell has one too.", "Energies are from the valence-band top, and states are counted down to −12 eV, or −17 for Cs 5p, Th 6d, Te 5s and Te 5p. A shell may have gaps between its marks, so its centre is a mean and needn't be a level. Weight in a distant band can pull a mark far out, and the centre too.", "The shares of the highest filled and the lowest empty state are means over any states that are degenerate with them. Those within 0.3 eV can differ, since a flatter band nearby can outweigh that state.", "In reality the 5f states of Th are much changed by spin–orbit coupling and by correlation, which are left out, so their figures are only a rough guide.", "The rest of the states lies in shells that aren't named, such as most elements' outer s, or in no orbital, as between the atoms. Most metals' empty p shells aren't projected on, so their neighbours' counts and shares take in part of that weight.", "The empty d shell of Cs isn't projected on, so the other atoms' shares take in part of that weight.", "The d shell of Th is wide enough to take in part of the neighbours' states, so its weight in the filled states can be too high.", "The f shell of Th is empty in the free atom, so its count is mixed in from other states, and its weight in the filled states depends much on the projection.", "r²SCAN puts the empty f levels of Th too low, so their share of the lowest empty states can be too high.", "The remaining notes are on the crystal's structure and ground state.", "The gap in r²SCAN+rVV10 is typically 20 to 30% too narrow, by our tests."], "values": {"filled_shells": {"Cs 5p": {"electrons_per_atom": 6.0, "centre_eV": -8.69, "lower_mark_eV": -8.9, "upper_mark_eV": -8.6}, "Au 5d": {"electrons_per_atom": 9.7, "centre_eV": -3.93, "lower_mark_eV": -4.6, "upper_mark_eV": -1.7}, "Th 6d": {"electrons_per_atom": 2.5, "centre_eV": null, "lower_mark_eV": null, "upper_mark_eV": -1.2}, "Th 5f": {"electrons_per_atom": 0.6, "centre_eV": -1.26, "lower_mark_eV": -4.2, "upper_mark_eV": -0.5}, "Te 5s": {"electrons_per_atom": 1.7, "centre_eV": -10.82, "lower_mark_eV": -11.3, "upper_mark_eV": -8.2}, "Te 5p": {"electrons_per_atom": 4.6, "centre_eV": -2.21, "lower_mark_eV": -4.5, "upper_mark_eV": -0.7}}, "shares_within_0.3_eV_of_the_valence_band_top_percent": {"Te 5p": 64, "Au 5d": 18, "Th 5f": 12, "Th 6d": 3, "the rest": 3}, "shares_within_0.3_eV_of_the_conduction_band_bottom_percent": {"Th 6d": 69, "Te 5p": 10, "Th 5f": 8, "Au 5d": 1, "Te 5s": 1, "the rest": 11}, "shares_of_the_highest_filled_state_percent": {"Te 5p": 66, "Au 5d": 17, "Th 5f": 16, "the rest": 2}, "shares_of_the_lowest_empty_state_percent": {"Th 6d": 70, "Te 5p": 9, "Au 5d": 2, "Te 5s": 1, "the rest": 17}}, "structure": {"cell": {"a": 4.479, "b": 16.741, "c": 11.585}, "sites": [["Cs", "4c", 0, 0.2507, 0.25], ["Au", "4c", 0, 0.535, 0.25], ["Th", "4a", 0, 0, 0], ["Te", "4c", 0, 0.9324, 0.25], ["Te", "8f", 0, 0.3727, 0.5516]], "relaxed_in": "r²SCAN+rVV10", "starting_structure": "a calculated one from the Open Quantum Materials Database"}, "ground_state": {"method": "r²SCAN+rVV10", "program": "our DFT code", "energy_above_hull_meV_per_atom": 0, "magnetic_order": "none"}, "notes_on_the_results": {"notes": ["Part of Th 6d lies far down, among the s bands, which pull its lower mark down to −9.5 eV, and can pull its centre too, which comes out at −3.14 eV, so neither is given as a value.", "The highest energy at which Cs 5p holds most of the states is −8.51 eV, and the next band begins 3.20 eV above that.", "These states are calculated without spin–orbit coupling, which would split Au 5d, Cs 5p, Te 5p, Th 5f and Th 6d."]}, "run_times": {"this_property": ["Our DFT code, r²SCAN+rVV10 single point with density of states (12 atoms, 108 k-points, 845-point k-mesh for the density of states): 1.9 min on 16 vCPUs (Intel Xeon)."]}}